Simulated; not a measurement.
{"formula": "Cs2RbInO3", "space_group": "C2/m", "property": "band gap", "method": {"name": "HSE06, without phonons or spin–orbit coupling, but for the values that name the coupling", "program": "dft", "known_error": "In our tests on 31 oxides and halides of Zn, Cd, Ga, In, Ge, Sn or Sb, HSE06's gap was nearly always narrower than the measured one, by 0.55 eV on average."}, "structure": {"cell": {"a": 7.573, "b": 12.217, "c": 7.274, "beta": 101.8}, "sites": [["Cs", "4g", 0, 0.195, 0], ["Cs", "4h", 0, 0.268, 0.5], ["Rb", "4i", 0.3687, 0, 0.1444], ["In", "4i", 0.1718, 0, 0.6534], ["O", "4i", 0.1111, 0, 0.3549], ["O", "8j", 0.1992, 0.3646, 0.2219]], "relaxed_in": "r²SCAN+rVV10", "starting_structure": "a calculated one, made by putting other elements into a structure from the Materials Project or the Crystallography Open Database and relaxing it with the learned potential PET-OMat"}, "values": {"band_gap_eV": 3.57, "gap_type": "direct", "valence_top_at": "Γ", "conduction_bottom_at": "Γ", "least_direct_gap_eV": 3.57, "band_gap_with_spin_orbit_eV": 3.57}, "ground_state": {"method": "r²SCAN+rVV10", "program": "dft", "energy_above_hull_meV_per_atom": 2, "band_gap_eV": 2.58, "magnetic_order": "none"}, "notes_on_the_results": {"notes": ["Spin–orbit coupling doesn't change the gap in r²SCAN on this structure, and so is taken not to change HSE06's."]}, "run_times": {"this_property": ["HSE06 single point with band energies (14 atoms, 30 k-points, bands at 5 k-points): 20 s on 16 vCPUs (AMD EPYC).", "r²SCAN single point, 2 runs (14 atoms): 6 s (30 k-points) and 19 s (120 k-points) on 4 vCPUs (AMD EPYC).", "r²SCAN single point with band energies (14 atoms, 30 k-points, bands at 78 k-points): 9 s on 16 vCPUs (AMD EPYC).", "r²SCAN single point with band energies (14 atoms, 30 k-points, bands at 5 k-points): 5 s on 4 vCPUs (AMD EPYC).", "r²SCAN+SOC single point with band energies (14 atoms, 30 k-points, with a search for the band edges over many further k-points): 16 s on 16 vCPUs (AMD EPYC).", "Together these used 14 vCPU-minutes.", "Of these, the runs added for a study of the band edges with spin–orbit coupling (methods run: r²SCAN, r²SCAN+SOC) used 8.7 vCPU-minutes.", "A calculation may also rest on runs that weren't added for it."]}}